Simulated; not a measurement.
{"formula": "RuGa2", "space_group": "Fddd", "property": "surface energy and band edges", "of": {"face": "(1 1 1)", "termination": "Ga, with Ga at 0.93 Å and Ru at 1.22 Å beneath it as cut"}, "method": {"name": "r²SCAN on a slab, with HSE06 for the band edges that are marked so", "program": "dft", "known_error": "In our tests on ten faces, ionisation energies were on average 0.4 eV off in HSE06 and 0.8 in r²SCAN, and up to 1.1 and 1.7 too low (MgO), and seven faces' affinities 0.3 and 0.4 eV off on average, and up to 0.9 and 1.2; the surface energy is untested."}, "notes": ["The band edges given are the crystal's own.", "The surface stress is rough: in our test on one face of a metal, it went from 0.8 to 1.9 N/m with the mesh and the thickness.", "The cut breaks 30.9 Ga–Ga (2.58 to 2.77 Å), 26.5 Ru–Ga (2.56 to 2.74 Å) and 4.4 Ru–Ru (3.21 Å) bonds per nm², for the two new faces together.", "The slab is bare and stoichiometric. A learned potential (PET-OMat) chose its cut and starting positions, from which r²SCAN relaxed it, with its middle held. A reconstruction may have been missed.", "The remaining notes are on the crystal's structure and ground state.", "In an intermetallic compound, boride, carbide or silicide of a transition metal, the gap in r²SCAN can be too wide as well as too narrow."], "caution": "Some of these results are doubtful; see the notes after them.", "structure": {"origin_choice": 2, "cell": {"a": 4.726, "b": 8.186, "c": 8.682}, "sites": [["Ru", "8a", 0.125, 0.125, 0.125], ["Ga", "16f", 0.125, 0.4556, 0.125]], "relaxed_in": "r²SCAN", "starting_structure": "a calculated one from the Materials Project", "slab": {"atoms": 36, "thickness_A": 22.2, "surface_cell": {"a": 4.73, "b": 4.94, "gamma": 76.2}}}, "values": {"surface_energy_J_per_m2": 1.71, "ionisation_energy_eV": 4.15, "electron_affinity_eV": 3.88, "ionisation_energy_hse06_eV": 4.06, "electron_affinity_hse06_eV": 3.48, "work_function_eV": 4.56, "gap_at_face_eV": 0.0, "tensile_surface_stress_averaged_over_directions_N_per_m": 3.2, "outer_atoms_move_out_from_slab_middle_A": {"Ga": -0.19}}, "ground_state": {"method": "r²SCAN", "program": "dft", "energy_above_hull_meV_per_atom": 0, "magnetic_order": "none"}, "notes_on_the_results": {"notes": ["The face has states of its own at the Fermi level. Moments or a larger reconstruction could open a gap and lower the energy.", "In the slab's middle the Fermi level lies 0.4 eV under the crystal's gap. In a thick crystal, charge would pass between the face and the inside and bend the bands, so the ionisation energy and the affinity may be too low by about as much.", "The band edges in HSE06 rest on its gap for the crystal, of 0.59 eV. In our tests on eight semiconductors of Ru or Ir, HSE06's gaps were 0.3 eV wider than measured on average, and r²SCAN's were the nearer in six.", "HSE06 was run on a mesh that is coarse for a slab with no gap, so its band edges are less sure."]}, "run_times": {"this_property": ["The learned potential PET-OMat, first guess at the structure, which DFT may not use (6 atoms): 11 s on 4 vCPUs (AMD EPYC).", "The learned potential PET-OMat, screening and relaxations of candidate slabs, 3 runs (at most 128 atoms): from 22 s (1 face) to 1.7 min (14 faces) on 16 vCPUs (Intel Xeon), summing to 2.5 min.", "r²SCAN relaxation in a fixed cell, 7 runs (cell with vacuum): from 17 s (24 atoms, 25 k-points, 6 steps) to 87 s (36 atoms, 64 k-points, 4 steps) on 16 vCPUs, summing to 6.2 min.", "r²SCAN relaxation in a fixed cell (24 atoms, 25 k-points, cell with vacuum, 7 steps): 35 s on 4 vCPUs (AMD EPYC 9R45).", "r²SCAN relaxation in a fixed cell (24 atoms, 64 k-points, cell with vacuum, 4 steps): 4 s on one H100 GPU.", "r²SCAN single point (24 atoms, 132 k-points, cell with vacuum): 4 s on one H100 GPU.", "r²SCAN single point, 6 runs: from 30 s (24 atoms, 25 k-points, cell with vacuum) to 2.4 min (24 atoms, 144 k-points, cell with vacuum) on 4 vCPUs, summing to 6.7 min.", "r²SCAN single point, 5 runs (cell with vacuum): from 17 s (24 atoms, 25 k-points) to 1.8 min (36 atoms, 132 k-points) on 16 vCPUs (AMD EPYC), summing to 6.2 min.", "HSE06 single point with band energies (6 atoms, 6×6×6 k-mesh, bands at 5 k-points): 16 s on 16 vCPUs (AMD EPYC).", "r²SCAN single point with band energies (6 atoms, 6×6×6 k-mesh, bands at 1 k-point): 8 s on 4 vCPUs (Intel Xeon Platinum 8259CL).", "HSE06 single point, 3 runs (24 atoms, 25 k-points, cell with vacuum): 6.1 to 29 min each on 16 vCPUs (AMD EPYC), summing to 46 min.", "Together these used 17 vCPU-hours and 8 s of an H100.", "These runs were for 3 cuts of its faces together."]}}